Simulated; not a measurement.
{"property": "charge levels of a point defect", "host": "polar orthorhombic HfO₂", "formula": "HfO2", "space_group": "Pca2_1", "defect": "In on a site of Hf", "symbol": "In_Hf", "method": "The defects' values and the gaps are calculated by DFT, and not measured. The main ones are the hybrid HSE06's, with PBE0's and r²SCAN's beside them where those were obtained. The program is the DFT code, a plane-wave PAW code, at 420 eV, with one mean-value k-point in each supercell. In every functional the cell is held at r²SCAN's lattice, and the host's sites and the distances between them are r²SCAN's. At each charge r²SCAN relaxed many starts in the small cell (sites, bonds made or broken, spins and random moves), and the best of those in the main cell. HSE06 then relaxed the best few at the charges that might be stable, with further starts where a carrier might settle on one atom. PBE0, whose gap is wider, relaxed HSE06's lowest states again. Charged cells have Kumagai and Oba's correction (Phys. Rev. B 89, 195205), by our own code, with the static permittivity. Band edges are the perfect crystal's in the same functional, a hybrid's from a coarse mesh plus r²SCAN's change to a fine one, and they aren't shifted to the measured gap. As a check of the size, r²SCAN's lowest structures were relaxed again in the large cell. There is no spin–orbit coupling, dispersion term or vibrational energy. Each run's spin is collinear and fixed. Open shells with no net spin were tried only on dangling bonds in a covalent crystal, or where some moments had turned over by themselves. Holes on separate anions were mostly tried only with parallel spins, so their net spin is undecided.", "known_error": "Against 60 measured levels of pairs, most of them in Si and none a deep one in an oxide, this method's HSE06 missed by 0.09 eV on average and by at most 0.42, so close levels or spins may be in the wrong order, and 14 of the 60 came out metastable or at or beyond a band's edge. Against 18 measured binding energies HSE06 missed by 0.21 eV on average and by at most 0.74, nearly always binding too strongly. Other functionals' values weren't checked against measurements. Levels in wide-gap oxides and nitrides are probably less sure, since they move with the share of exact exchange. The large cell moved about 95% of r²SCAN's levels and bindings by 0.09 eV or less, though it tends to move a layered host's further. Searching 61 defects again, with three times the random moves, found a lower state in HSE06 for 5 of them, by 0.2 to 0.5 eV, and at 7 of 183 stable charges.", "definitions": "Each charge has the lowest sites, shape and spin that were found for it, so a level may join states on unlike sites. Levels are thermodynamic. Stable charges, structures and unlabelled values are HSE06's. A level at or just beyond an edge is of a localised state, and may lie inside the real gap, above all where HSE06's is too narrow. Another functional's values are for the same charges, from its own valence band, and may lie outside its own gap. They're left out where no such state was obtained in it, or its lowest isn't counted. A state isn't counted if a carrier has over 30% of its weight spread on the far half of the atoms, so shallow, hydrogen-like levels are missing, and such a donor or acceptor shows as charged across the gap. Nor is one in which the host breaks down at an extreme charge, by joining its anions with more holes than the parts bring or by further atoms leaving their sites, though most that have a milder charge's shape do count, as do most pairs with v_O at +2. Such states weren't searched in full. A state's energy is its cell's less the perfect cell's, with its electrons exchanged at the valence band's top and no reservoir for its atoms. Its nearest atoms are in Å from its middle. An atom's moment is the spin in its share of the cell, which can be a neighbour's dangling bond's. A small v is a vacancy.", "notes_with_values_in_HSE06_unless_they_name_another_method": ["At charges of +5 and above the search is much less sure in this polar host. In HSE06, like defects in polar HfO₂ and Hf₀.₅Zr₀.₅O₂ differed there by up to 2 eV.", "Some of these results are doubtful; see the notes after them."], "band_gap_eV": {"HSE06": 6.08, "PBE0": 6.85, "r2SCAN": 4.94}, "stable_charges_in_HSE06": [1, 0, -1, -3], "charge_transition_levels": [{"transition": "(+1/0)", "above_valence_band_eV": {"HSE06": 0.47, "PBE0": 0.85, "r2SCAN": -0.11, "r2SCAN_in_the_large_cell": -0.1}, "below_conduction_band_in_HSE06_eV": 5.62}, {"transition": "(0/-1)", "above_valence_band_eV": {"HSE06": 0.61, "PBE0": 0.99, "r2SCAN": 0.03, "r2SCAN_in_the_large_cell": 0.03}, "below_conduction_band_in_HSE06_eV": 5.48}, {"transition": "(-1/-3)", "above_valence_band_eV": {"HSE06": 5.64, "PBE0": 6.04, "r2SCAN": 4.83, "r2SCAN_in_the_large_cell": 4.84}, "below_conduction_band_in_HSE06_eV": 0.44}], "levels_of_metastable_charges_between": [{"transition": "(-1/-2)", "above_valence_band_eV": {"HSE06": 6.03, "PBE0": 6.44, "r2SCAN": 5.18, "r2SCAN_in_the_large_cell": 5.18}, "below_conduction_band_in_HSE06_eV": 0.05}, {"transition": "(-2/-3)", "above_valence_band_eV": {"HSE06": 5.25, "PBE0": 5.65, "r2SCAN": 4.49, "r2SCAN_in_the_large_cell": 4.5}, "below_conduction_band_in_HSE06_eV": 0.83}], "states": [{"method": "HSE06", "charge": 1, "stable_for_fermi_levels_eV": [0.0, 0.47], "net_spin_μB": 2, "structure": "One In lies on a 7-fold site of Hf, with 7 O at 2.05 to 2.43 Å. Its largest moments, in μB, are 0.73 on O, 0.54 on O and 0.40 on O.", "energy_eV": {"HSE06": 10128.046}, "of_which_Kumagai_Oba_correction_eV": -0.051, "nearest_atoms": ["In 0.00 0.00 0.00", "O -0.76 -1.77 -0.70", "O -1.37 0.94 1.31", "O 1.14 1.31 -1.28", "O 1.29 1.30 1.32", "O -1.60 1.02 -1.28", "O 0.71 -1.16 1.88", "O 2.02 -1.12 -0.77", "O 4.29 -1.68 -0.68"], "next_state_found": {"method": "HSE06", "higher_by_eV": {"HSE06": 0.09}, "net_spin_μB": 2, "structure": "One In lies on a 7-fold site of Hf, with 7 O at 2.10 to 2.44 Å. Its largest moments, in μB, are 0.84 on O, 0.49 on O and 0.45 on O."}}, {"method": "HSE06", "charge": 0, "stable_for_fermi_levels_eV": [0.47, 0.61], "net_spin_μB": 1, "structure": "One In lies on a 7-fold site of Hf, with 7 O at 2.06 to 2.47 Å. Its largest moments, in μB, are 0.56 on O and 0.38 on O.", "energy_eV": {"HSE06": 10128.513}, "of_which_Kumagai_Oba_correction_eV": 0, "nearest_atoms": ["In 0.00 0.00 0.00", "O -0.78 -1.74 -0.79", "O -1.40 1.00 1.22", "O 0.61 -1.04 1.83", "O 1.12 1.31 -1.35", "O 1.29 1.38 1.23", "O -1.61 1.05 -1.37", "O 2.05 -1.08 -0.85", "O 4.30 -1.65 -0.79"], "next_state_found": {"method": "HSE06", "higher_by_eV": {"HSE06": 0.1}, "net_spin_μB": 1, "structure": "One In lies on a 7-fold site of Hf, with 7 O at 2.07 to 2.41 Å. Its largest moments, in μB, are 0.77 on O."}}, {"method": "HSE06", "charge": -1, "stable_for_fermi_levels_eV": [0.61, 5.64], "net_spin_μB": 0, "structure": "One In lies on a 7-fold site of Hf, with 7 O at 2.08 to 2.40 Å.", "energy_eV": {"HSE06": 10129.122}, "of_which_Kumagai_Oba_correction_eV": 0.187, "nearest_atoms": ["In 0.00 0.00 0.00", "O -0.91 -1.70 -0.79", "O -1.42 1.04 1.22", "O 1.79 -0.99 -0.81", "O 0.56 -0.97 1.90", "O 1.09 1.45 -1.33", "O 1.26 1.44 1.26", "O -1.64 1.09 -1.36"]}, {"method": "HSE06", "charge": -2, "stable_for_fermi_levels_eV": null, "net_spin_μB": 1, "structure": "One In lies on a 7-fold site of Hf, with 7 O at 2.14 to 2.54 Å. Its largest moments, in μB, are 0.42 on In.", "energy_eV": {"HSE06": 10135.155}, "of_which_Kumagai_Oba_correction_eV": 0.529}, {"method": "HSE06", "charge": -3, "stable_for_fermi_levels_eV": [5.64, 6.08], "net_spin_μB": 0, "structure": "One In lies on a 7-fold site of Hf, with 6 O at 2.15 to 2.68 Å.", "energy_eV": {"HSE06": 10140.406}, "of_which_Kumagai_Oba_correction_eV": 0.995, "nearest_atoms": ["In 0.00 0.00 0.00", "O 0.84 1.92 -0.50", "O 1.45 -0.98 1.47", "O -1.99 1.06 -0.54", "O -0.60 1.01 2.12", "O -1.34 -1.43 1.46", "O 1.96 -1.34 -1.25", "O -1.68 -1.88 -1.34"], "next_state_found": {"method": "HSE06", "higher_by_eV": {"HSE06": 0.54}, "net_spin_μB": 0, "structure": "One In lies on a 7-fold site of Hf, with 7 O at 2.08 to 2.41 Å. Of the host's other atoms, these have drawn together: O–Hf from 3.25 to 2.41 Å."}}], "search": {"charges_tried": [-8, -7, -6, -5, -4, -3, -2, -1, 0, 1, 2], "r2SCAN_relaxations_in_the_small_cell": 622, "r2SCAN_relaxations_in_the_main_cell": 54, "HSE06_relaxations": 39}, "host_crystal": {"lattice": "relaxed in r²SCAN", "primitive_cell_Å": ["0.0000 5.0304 0.0000", "0.0000 0.0000 5.0591", "5.2463 0.0000 0.0000"], "atoms_Å": ["Hf 0.1704 1.1720 0.0018", "Hf 5.0759 3.8585 2.5313", "Hf 2.4527 1.1720 2.5313", "Hf 2.7936 3.8585 0.0018", "O 0.6975 2.1630 1.8247", "O 4.5489 2.8675 4.3542", "O 1.9257 2.1630 4.3542", "O 3.3206 2.8675 1.8247", "O 1.2181 4.8348 3.7957", "O 4.0283 0.1956 1.2662", "O 1.4051 4.8348 1.2662", "O 3.8412 0.1956 3.7957"], "static_permittivity_in_r2SCAN_xx_yy_zz": [19.2, 23.7, 22.0], "supercells": {"small": {"atoms": 96, "nearest_image_Å": 10.5}, "main": {"atoms": 144, "nearest_image_Å": 12.4, "matrix": [[-2, 1, -1], [1, -2, -1], [-1, -2, 1]], "k_point": [0.188, 0.187, -0.25]}, "large": {"atoms": 312, "nearest_image_Å": 16}}}, "notes_on_the_results": {"notes_with_values_in_HSE06_unless_they_name_another_method": ["In HSE06 this host's cell holds several electrons about 0.5 eV under the conduction band even around isovalent Zr, so a level within 0.7 eV of that band may be partly the host's own.", "In_Hf(-3) has more electrons than such parts usually hold, near the conduction band, so some may be the host's own.", "As the cell gives it, In_Hf would also take the charge -5 within 0.7 eV of the conduction band. That isn't counted, as those electrons may be the host's own, and so may those of any level as near to that band.", "In_Hf(-7) has a state in which atoms of the host have left their sites, which isn't counted, whether the host or a guest holds the further electrons. It would lie under the more positive charges for a Fermi level above 5.81 eV.", "In_Hf(-6) has a state in which atoms of the host have left their sites, which isn't counted, whether the host or a guest holds the further electrons. It would lie under the more positive charges for a Fermi level above 5.84 eV.", "In_Hf(-5) has a state in which atoms of the host have left their sites, which isn't counted, whether the host or a guest holds the further electrons. It would lie under the more positive charges for a Fermi level above 5.64 eV.", "In_Hf(-4) has a state in which atoms of the host have left their sites, which isn't counted, whether the host or a guest holds the further electrons. It would lie under the more positive charges for a Fermi level above 5.66 eV.", "In_Hf(-3) has a state in which atoms of the host have left their sites, which isn't counted, whether the host or a guest holds the further electrons. It would lie under the more positive charges for a Fermi level above 5.51 eV. The state that is given lies 0.26 eV above it.", "In_Hf(+1) has a state in which atoms of the host have joined or left their sites to take the further holes, which isn't counted. It would lie under the less positive charges for a Fermi level below 0.93 eV. The state that is given lies 0.78 eV above it.", "In_Hf(+2) has a state in which atoms of the host have joined or left their sites to take the further holes, which isn't counted. It would lie under the less positive charges for a Fermi level below 0.72 eV.", "In HSE06 the host traps a hole by itself, 0.30 eV from the band's edge, so a further one that a defect holds no more than 0.05 eV deeper isn't counted."]}, "run_times": ["search of many r²SCAN relaxations, four at a time, in the small cell, 11 runs (96 atoms): 1,077 to 5,177 s each on 16 vCPUs (AMD EPYC).", "r²SCAN relaxation, in the main cell, 55 runs: 77 to 918 s each on 8 vCPUs (AMD EPYC, Intel Xeon).", "HSE06 band edges, in the primitive cell (12 atoms): 27 s on 32 vCPUs (AMD EPYC).", "r²SCAN band edges, in the primitive cell, 2 runs (12 atoms): 8 to 29 s each on 32 vCPUs (AMD EPYC).", "HSE06 relaxation, in the main cell, 40 runs: 7 to 27 s each on one H100.", "r²SCAN relaxation, in the large cell, 10 runs: 5 to 22 s each on one H100.", "PBE0 relaxation, in the main cell, 11 runs: 6 to 37 s each on one H100.", "PBE0 band edges, in the primitive cell (12 atoms): 25 s on 32 vCPUs (AMD EPYC)."]}